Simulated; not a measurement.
{"series": "One layer on α-In₂Se₃-type In₂Te₃ (fourfold side down), antiparallel, on a common lattice", "what_changes": "the upper layer", "about": "These values are gathered from the members' own records, and the series may have further members that aren't given here. A pair of members is compared in the methods that have both. The methods disagree on it if two put it in opposite orders, each by more than any stated margin, and it's otherwise too close to tell if one is within that margin. Signs are counted likewise. A percentage is null where the mean size is within the margin. Agreement between methods doesn't show that they're right.", "quantities": [{"quantity": "the size of the change in the potential's step between the two hollow stackings, in mV"}, {"quantity": "the barrier to sliding out of the lower hollow, in meV per cell"}, {"quantity": "the binding energy, in meV/Å²"}, {"quantity": "the spacing in the lower hollow, in Å", "methods_and_checks": ["Plane-wave PAW DFT in VASP, for free-standing layers with static nuclei, each in its method's own structure. Any values in HSE06 or the RPA are instead single points on the r²SCAN+rVV10 structures. Each layer's type of structure is assumed, and it may never have been made in that form. r²SCAN+rVV10's steps are 10% off measured ones in bilayers and 20% in thicker stacks, for BN and dichalcogenides. It puts MoS₂'s above those of WS₂, MoSe₂ and WSe₂, where the one study of all four puts it lowest. Barriers, binding energies and gaps weren't checked against measurements, and the one wall's width that was is 51% too large. "], "members": [{"member": "α-In₂Se₃-type In₂Te₃ (fourfold side down)", "note": "In r²SCAN+rVV10, rev-vdW-DF2, rev-vdW-DF2 with spin–orbit coupling, optB86b-vdW and LDA a gap is under 0.15 eV, or closed. So small a gap is rough, since the k-mesh and the smearing can move it by a few hundredths of an eV or more. Its own record lists a doubt.", "r²SCAN+rVV10": 3.303}, {"member": "α-In₂Se₃-type In₂Te₃ (fourfold side up)", "note": "Its own record lists a doubt.", "r²SCAN+rVV10": 3.238}], "agreement": {"margin": 0.005, "all methods": {"on_each_member's_sign": {"agree": 2, "disagree": 0}, "on_each_pair's_order": {"agree": 1, "disagree": 0}}}}, {"quantity": "the gap in the hollow that is lower in r²SCAN+rVV10, in eV", "methods_and_checks": ["Plane-wave PAW DFT in VASP, for free-standing layers with static nuclei, each in its method's own structure. Any values in HSE06 or the RPA are instead single points on the r²SCAN+rVV10 structures. Each layer's type of structure is assumed, and it may never have been made in that form. r²SCAN+rVV10's steps are 10% off measured ones in bilayers and 20% in thicker stacks, for BN and dichalcogenides. It puts MoS₂'s above those of WS₂, MoSe₂ and WSe₂, where the one study of all four puts it lowest. Barriers, binding energies and gaps weren't checked against measurements, and the one wall's width that was is 51% too large. "], "members": [{"member": "α-In₂Se₃-type In₂Te₃ (fourfold side down)", "note": "In r²SCAN+rVV10, rev-vdW-DF2, rev-vdW-DF2 with spin–orbit coupling, optB86b-vdW and LDA a gap is under 0.15 eV, or closed. So small a gap is rough, since the k-mesh and the smearing can move it by a few hundredths of an eV or more. Its own record lists a doubt.", "r²SCAN+rVV10": 0.04}, {"member": "α-In₂Se₃-type In₂Te₃ (fourfold side up)", "note": "Its own record lists a doubt.", "r²SCAN+rVV10": 0.813, "HSE06": 1.066}]}]}